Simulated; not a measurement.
{"formula": "YRhIn", "space_group": "Pnma", "property": "orbital make-up of the electronic states", "method": {"name": "r²SCAN, with Löwdin's projections of the states", "program": "our DFT code", "known_error": "In our tests on 61 crystals, our DFT code and VASP agreed within 0.05 eV on a centre and 1 point on a share nine times in ten, but another choice of orbitals often changes a share by 10 to 60% of itself, and typically moves a centre by 0.1 eV, or by 0.3 for an early metal's d and 0.7 for a metal's p."}, "notes": ["Our DFT code projects the states on free atoms' orbitals, made orthogonal by Löwdin's method, and our own script averages over energy, so counts and shares are approximate.", "A shell's centre is the mean energy of the middle 80% of its filled states, over all its element's atoms, and its marks are the means around their 10% and 90% points. Its count includes its share of the bonds, so a formally empty shell has one too.", "Energies are from the Fermi level, and states are counted down to −12 eV, or −17 for Y 4d, In 5s and In 5p. A shell may have gaps between its marks, so its centre is a mean and needn't be a level. Weight in a distant band can pull a mark far out, and the centre too.", "Densities of states are of both spins, and are converged to about 5%, except beside narrow peaks and in dips. Those at the Fermi level are averaged over about 0.1 eV, so beside a steep edge they take in its tail.", "The rest of the states lies in shells that aren't named, such as most elements' outer s, or in no orbital, as between the atoms. Most metals' empty p shells aren't projected on, so their neighbours' counts and shares take in part of that weight.", "The d shell of Y is wide enough to take in part of the neighbours' states, so its weight in the filled states and at the Fermi level can be too high.", "These states are calculated without spin–orbit coupling, which would split In 5p."], "values": {"filled_shells": {"Y 4d": {"electrons_per_atom": 1.9, "centre_eV": -2.29, "lower_mark_eV": -5.3, "upper_mark_eV": -0.4}, "Rh 4d": {"electrons_per_atom": 8.5, "centre_eV": -2.26, "lower_mark_eV": -3.4, "upper_mark_eV": -1.3}, "In 5s": {"electrons_per_atom": 1.1, "centre_eV": -6.15, "lower_mark_eV": -7.9, "upper_mark_eV": -2.2}, "In 5p": {"electrons_per_atom": 2.2, "centre_eV": -2.75, "lower_mark_eV": -5.6, "upper_mark_eV": -0.4}}, "states_at_the_fermi_level_per_eV_per_atom": 0.51, "mean_states_per_eV_per_atom_in_ranges_from_the_fermi_level": {"−1.5 to 0 eV": 0.57, "−0.3 to 0 eV": 0.51, "0 to 0.3 eV": 0.45, "0 to 1.5 eV": 0.58}, "shares_at_the_fermi_level_percent": {"Y 4d": 34, "In 5p": 29, "Rh 4d": 25, "In 5s": 3, "the rest": 9}, "states_at_the_fermi_level_per_eV_per_atom_of_its_element": {"Y 4d": 0.52, "Rh 4d": 0.38, "In 5s": 0.047, "In 5p": 0.44}}, "structure": {"cell": {"a": 7.028, "b": 4.27, "c": 8.446}, "sites": [["Y", "4c", 0.0378, 0.25, 0.1771], ["Rh", "4c", 0.2488, 0.25, 0.8719], ["In", "4c", 0.1419, 0.25, 0.5608]], "relaxed_in": "r²SCAN", "starting_structure": "a calculated one from the Alexandria database"}, "ground_state": {"method": "r²SCAN", "program": "our DFT code", "energy_above_hull_meV_per_atom": 0, "magnetic_order": "none"}, "notes_on_the_results": {"notes": ["Within 1.5 eV of the Fermi level the density of states, per eV and atom and averaged over about 0.1 eV, is highest (0.89) at +0.95 eV. It stays above half of that from +0.38 to +1.43 eV. Within 1.5 eV of the Fermi level it is lowest (0.37) at the upper end of that range."]}, "run_times": {"this_property": ["Our DFT code, r²SCAN single point with density of states (12 atoms, 200 k-points, 1,200-point k-mesh for the density of states): 41 s on 16 vCPUs (Intel Xeon)."]}}